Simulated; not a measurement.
{"formula": "La3CuSnS7", "space_group": "P6_3", "property": "spin–orbit splittings at the band edges", "method": {"name": "r²SCAN with spin–orbit coupling", "program": "dft", "known_error": "In our tests on 11 semiconductors with no atom heavier than tellurium, r²SCAN's split-off energies were typically 5% under the measured ones (in Carrier and Wei, arXiv:cond-mat/0403409), while its gaps are usually too narrow, and its spin splittings have had only one test against measurement (Sakano et al., arXiv:1205.3005)."}, "notes": ["The bands, and so the gap, were made self-consistent with spin–orbit coupling, with no atom moved.", "Coordinates of k are in the reciprocal axes of the conventional cell.", "The remaining notes are on the crystal's structure and ground state.", "r²SCAN puts Cu's and Ag's filled d levels too high, so such a compound's gap is typically 0.6 to 1.1 eV too narrow, and can close."], "structure": {"cell": {"a": 10.334, "c": 6.137}, "sites": [["La", "6c", 0.1352, 0.3569, 0], ["Cu", "2a", 0, 0, 0.0492], ["Sn", "2b", "1/3", "2/3", 0.4246], ["S", "2b", "1/3", "2/3", 0.8091], ["S", "6c", 0.0917, 0.5743, 0.2602], ["S", "6c", 0.0962, 0.2489, 0.5345]], "relaxed_in": "r²SCAN", "starting_structure": "a calculated one from the Materials Project"}, "values": {"r²SCAN_gap_without_the_coupling_eV": 2.11, "r²SCAN_gap_with_the_coupling_eV": 2.09, "valence_top_at": "near k = (0, 0, 0.25)", "conduction_bottom_at": "near k = (0, 0, 0.33)", "valence_spin_splitting_meV": 23, "conduction_spin_splitting_meV": 5}, "ground_state": {"method": "r²SCAN", "program": "dft", "energy_above_hull_meV_per_atom": 0, "magnetic_order": "none"}, "notes_on_the_results": {"notes": ["Without the coupling, neither edge is a threefold level that lies clear of the other bands, so no split-off energy is given.", "Spins at the valence edge: the band's two branches lie 23 meV apart, with their spins along [0 0 1]. The edge is a valley away from the k-points at which time reversal makes them meet, so it has no linear coefficient.", "Spins at the conduction edge: the band's two branches lie 4.9 meV apart. The edge lies 0.171 Å⁻¹ from A, where time reversal makes them meet, and 200 meV lower than the band there. That is more than the splitting, so the edge has been moved by something else, and no linear coefficient describes it."]}, "run_times": {"this_property": ["r²SCAN+SOC single point with band energies (24 atoms, 36 k-points, with a search for the band edges over many further k-points): 2.1 min on 16 vCPUs (AMD EPYC)."]}}